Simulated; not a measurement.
{"material": "amorphous SiO₂/largely crystalline HfO₂ with an oxide layer of 75% Pm and 25% Lu", "family": "dipole layers between amorphous silica and largely crystalline hafnia", "design": {"dopant": "Pm", "codopant": "Lu", "share": 25}, "added_cations_1e14_per_cm2": {"Lu": 1.81, "Pm": 5.44}, "method": "Learned potentials made this structure. NEP89 quenched the two films, and PET-MAD relaxed them, and then, with every mass set to 25 u, melted the middle of the stack at 5000 K, held it at 3200 K for 4.5 ps, cooled it to 1400 K in 9 ps and then to 100 K, and relaxed it. r²SCAN in our DFT code at 500 eV (PAW, Γ point, dipole correction) then relaxed it for up to 12 steps, towards 0.12 eV/Å. Atoms tagged 0 stayed where the potentials put them, and those tagged 2 moved as one body. The undoped stacks' and crystalline oxides' values were calculated beforehand in our DFT code, with the same PAW files. A threshold shift is the vacuum step of a blank, which is the same stack with a layer of HfO₂, less this stack's. The learned potential is poor for open 4f shells, so it melted La in place of Pm, and only the DFT relaxation tells the two apart. There Pm is trivalent, with its 4f electrons held in the core, so their levels are left out of the gap.", "check_against_measurements": "This method missed its check: for six elements, differences between mean shifts were 0.32 V off, where 0.25 was allowed and predicting no change gives 0.44. That supports a large change's direction, and not its size. The other quantities are unchecked. No measured shift was compared for Lu. No measured shift was compared for Pm.", "limits": "There is no silicon channel, gate metal or fixed charge, and the layer was put at the interface by hand. The potentials have no explicit long-range electrostatics. PET-MAD's energies favour large dipoles more than r²SCAN's do, so it probably exaggerates differences between layers. The slab's free faces can set its gap. The melt's height is fixed by an assumed volume for each oxide, which the added thickness mostly repeats.", "note": "This is one small glass. Its step scatters from glass to glass by 0.6 to 1.2 V, depending on the layer, so only the mean of many is a prediction. A state's shares are as our DFT code divides it among the atoms, and another division would give other shares.", "caution": "Some of these results are doubtful; see the notes after them.", "zero_of_the_shifts": "The blank only adds HfO₂ to HfO₂, which should shift nothing, yet its vacuum step lies 0.26 ± 0.05 V from that of the stack with no layer, for an unknown cause. So the zero of these shifts is unsure by about that much, and those from the blank were mostly more negative than the measured ones.", "threshold_shift_of_all_cells_V": {"mean": -0.465, "standard_error": 0.071, "cells": 128, "mean_from_the_stack_with_no_layer": -0.201}, "r2SCAN": {"vacuum_step_hafnia_less_silica_eV": -0.828, "slab_gap_eV": 4.419, "highest_filled_state_shares": {"O": 0.95, "Si": 0.0, "Hf": 0.04, "Lu": 0.0, "Pm": 0.0}, "lowest_empty_state_shares": {"O": 0.6, "Si": 0.06, "Hf": 0.07, "Lu": 0.04, "Pm": 0.23}, "threshold_shift_V": -0.511, "largest_force_left_eV_per_angstrom": 0.084, "dopants": {"Lu": {"effective_coordination_number": 4.7, "oxygen_bond_angstrom": 2.167, "share_of_its_oxygens_on_Si": 0.56, "share_of_its_oxygens_on_Hf": 0.33}, "Pm": {"effective_coordination_number": 5.86, "oxygen_bond_angstrom": 2.4, "share_of_its_oxygens_on_Si": 0.5, "share_of_its_oxygens_on_Hf": 0.54}}, "Si_O_Si_bridges": 42, "oxygens_on_one_Si": 12, "O_O_bonds": 0}, "structure_from_the_learned_potentials": {"cell_angstrom": [10.5, 10.5, 30.0], "elements": "O Si O O O O Si O O O Si O O O Si O O Si O Si O Si O O O Si O Si Si O Si Si O O O O Si O O O O O Si O O O O O Si Si Si Si O O O O O O O O Si O O Si Si Si O O Si O Si O Hf O O O Hf Hf Hf O O O Hf Hf O O O Hf Hf O O Hf O O O O Hf O O Hf Hf Hf O O O O O O Hf O Hf O O O O O Hf O Hf Hf O Hf O Hf O O O O O O Hf O Hf O O O O O Hf Hf O O O O O Lu Pm O Pm O O Pm Pm Pm O O O Lu O O O O O Pm", "tags": "10101111011001011011101010001011110111000010000100101010010000010110110022222221112212211212111112211222112221112121212121212121221122121211121111111111111111111111", "positions_angstrom": [[5.712, 0.964, 13.916], [9.276, 6.598, 9.119], [10.461, 9.208, 11.836], [2.996, 5.014, 5.402], [6.523, 1.67, 11.473], [9.214, 0.864, 12.749], [9.387, 5.34, 12.03], [6.557, 3.447, 13.504], [1.563, 6.036, 7.133], [8.962, 6.091, 10.626], [10.122, 2.247, 12.391], [9.256, 2.443, 7.686], [2.486, 1.594, 9.126], [7.879, 0.974, 15.674], [8.118, 1.306, 7.575], [5.777, 9.893, 10.482], [3.429, 8.554, 16.512], [5.619, 5.34, 8.673], [4.254, 7.57, 10.537], [4.296, 9.241, 10.611], [8.228, 5.948, 13.053], [3.418, 9.474, 7.656], [3.499, 9.541, 11.969], [8.483, 7.932, 8.6], [2.104, 3.133, 16.938], [4.455, 5.193, 6.105], [5.246, 6.572, 5.742], [1.819, 4.564, 6.469], [6.287, 0.942, 15.483], [4.248, 5.209, 7.762], [3.321, 3.937, 12.244], [1.505, 2.626, 9.998], [0.284, 5.856, 12.604], [9.343, 3.684, 12.04], [0.328, 7.123, 9.065], [4.256, 2.646, 12.503], [9.044, 9.863, 12.041], [2.383, 3.617, 10.969], [0.644, 3.569, 8.973], [4.739, 2.2, 7.819], [10.146, 8.079, 6.691], [4.772, 8.794, 7.08], [7.411, 7.377, 13.231], [6.522, 4.073, 8.154], [7.016, 1.912, 6.541], [3.622, 9.763, 9.258], [6.17, 6.789, 8.2], [2.578, 4.458, 13.624], [5.922, 2.996, 7.063], [5.887, 7.631, 6.827], [6.919, 0.538, 10.377], [8.675, 8.676, 7.175], [8.14, 8.812, 12.976], [8.685, 10.321, 7.224], [0.49, 1.876, 11.037], [0.257, 4.085, 6.366], [2.465, 3.141, 6.99], [6.885, 7.184, 14.743], [2.119, 8.528, 7.509], [7.323, 1.287, 8.99], [10.026, 3.853, 7.82], [3.101, 0.407, 6.923], [5.366, 3.873, 5.803], [5.09, 6.405, 11.296], [0.922, 7.451, 7.572], [5.812, 2.229, 12.825], [4.145, 5.302, 11.983], [9.201, 5.213, 8.22], [3.243, 5.768, 14.49], [5.783, 5.387, 10.247], [3.167, 1.871, 7.671], [7.318, 8.254, 6.337], [9.787, 2.513, 23.069], [8.432, 9.517, 24.529], [3.182, 6.013, 24.539], [8.432, 6.012, 24.53], [9.8, 6.012, 23.062], [7.131, 4.26, 24.168], [9.8, 9.514, 23.06], [1.878, 6.153, 20.67], [0.83, 9.879, 17.206], [9.918, 8.311, 15.715], [1.885, 7.762, 24.169], [7.137, 7.763, 24.16], [4.172, 4.549, 18.77], [8.374, 0.777, 22.579], [5.982, 2.515, 24.597], [0.713, 2.591, 18.325], [0.385, 6.035, 19.251], [3.124, 4.255, 22.588], [9.491, 0.828, 18.832], [1.878, 0.765, 24.176], [4.447, 5.044, 15.302], [4.323, 9.434, 21.019], [6.309, 4.972, 17.282], [3.637, 7.101, 13.68], [8.094, 8.013, 20.422], [0.73, 2.513, 24.598], [5.653, 4.26, 22.784], [4.897, 9.109, 17.752], [3.119, 4.418, 20.491], [4.548, 6.013, 23.066], [0.404, 4.26, 22.786], [5.992, 6.018, 24.589], [1.472, 7.831, 18.74], [9.543, 2.548, 21.01], [3.136, 7.765, 22.584], [5.652, 0.767, 22.784], [4.536, 2.514, 23.075], [0.226, 6.182, 17.2], [3.306, 0.604, 20.377], [4.163, 7.551, 18.881], [5.993, 9.512, 24.59], [9.466, 4.239, 18.744], [5.663, 7.765, 22.772], [1.669, 9.061, 14.501], [7.131, 0.766, 24.168], [7.143, 9.7, 20.126], [4.547, 9.515, 23.068], [0.41, 9.719, 19.183], [3.174, 2.516, 24.557], [2.97, 7.843, 20.47], [8.375, 4.254, 22.58], [8.414, 4.192, 20.47], [0.741, 6.016, 24.593], [7.184, 6.005, 20.111], [3.181, 9.516, 24.54], [3.916, 2.524, 20.864], [0.404, 0.767, 22.785], [3.123, 0.777, 22.59], [5.584, 6.071, 18.903], [4.441, 5.986, 20.915], [1.879, 4.26, 24.175], [8.424, 2.515, 24.548], [1.854, 9.544, 20.586], [0.414, 7.764, 22.776], [9.628, 5.934, 20.896], [8.387, 7.765, 22.575], [8.279, 0.875, 20.409], [1.318, 7.954, 16.482], [9.581, 9.558, 20.914], [0.74, 9.51, 24.592], [7.308, 2.601, 19.718], [1.418, 4.142, 19.395], [10.123, 2.376, 16.617], [6.647, 4.984, 14.895], [0.411, 4.269, 15.288], [6.508, 7.771, 18.034], [8.455, 6.994, 16.789], [5.643, 10.061, 16.047], [4.281, 0.212, 18.673], [10.191, 0.225, 15.318], [3.961, 9.338, 14.349], [1.549, 7.825, 12.406], [6.144, 7.196, 12.22], [8.57, 4.673, 15.737], [5.701, 2.256, 16.273], [4.167, 3.624, 16.916], [9.402, 7.858, 18.943], [1.993, 6.18, 15.42], [8.256, 10.188, 10.693], [1.6, 1.118, 19.295], [0.399, 2.391, 13.788], [7.929, 2.904, 17.304]]}, "structure_after_r2SCAN": {"cell_angstrom": [10.5, 10.5, 30.0], "elements": "O Si O O O O Si O O O Si O O O Si O O Si O Si O Si O O O Si O Si Si O Si Si O O O O Si O O O O O Si O O O O O Si Si Si Si O O O O O O O O Si O O Si Si Si O O Si O Si O Hf O O O Hf Hf Hf O O O Hf Hf O O O Hf Hf O O Hf O O O O Hf O O Hf Hf Hf O O O O O O Hf O Hf O O O O O Hf O Hf Hf O Hf O Hf O O O O O O Hf O Hf O O O O O Hf Hf O O O O O Lu Pm O Pm O O Pm Pm Pm O O O Lu O O O O O Pm", "tags": "10101111011001011011101010001011110111000010000100101010010000010110110022222221112212211212111112211222112221112121212121212121221122121211121111111111111111111111", "positions_angstrom": [[5.831, 1.075, 13.841], [9.276, 6.598, 9.119], [10.548, 9.28, 11.78], [2.996, 5.014, 5.402], [6.596, 1.787, 11.426], [9.332, 0.934, 12.78], [9.51, 5.434, 12.04], [6.61, 3.582, 13.44], [1.563, 6.036, 7.133], [8.995, 6.1, 10.627], [10.228, 2.326, 12.419], [9.256, 2.443, 7.686], [2.486, 1.594, 9.126], [8.071, 1.137, 15.578], [8.118, 1.306, 7.575], [5.799, 9.967, 10.525], [3.644, 8.684, 16.336], [5.619, 5.34, 8.673], [4.374, 7.613, 10.501], [4.333, 9.271, 10.604], [8.349, 6.05, 13.054], [3.418, 9.474, 7.656], [3.52, 9.548, 11.957], [8.483, 7.932, 8.6], [2.213, 3.376, 16.758], [4.455, 5.193, 6.105], [5.246, 6.572, 5.742], [1.819, 4.564, 6.469], [6.478, 1.067, 15.38], [4.248, 5.209, 7.762], [3.379, 3.998, 12.195], [1.54, 2.657, 9.994], [0.401, 5.998, 12.578], [9.478, 3.777, 12.089], [0.328, 7.123, 9.065], [4.314, 2.706, 12.449], [9.151, 9.952, 12.023], [2.44, 3.677, 10.918], [0.644, 3.569, 8.973], [4.739, 2.2, 7.819], [10.146, 8.079, 6.691], [4.772, 8.794, 7.08], [7.529, 7.476, 13.196], [6.522, 4.073, 8.154], [7.016, 1.912, 6.541], [3.622, 9.763, 9.258], [6.17, 6.789, 8.2], [2.665, 4.537, 13.584], [5.922, 2.996, 7.063], [5.887, 7.631, 6.827], [6.958, 0.591, 10.399], [8.675, 8.676, 7.175], [8.218, 8.913, 12.927], [8.685, 10.321, 7.224], [0.557, 1.921, 11.061], [0.257, 4.085, 6.366], [2.465, 3.141, 6.99], [7.032, 7.327, 14.724], [2.119, 8.528, 7.509], [7.323, 1.287, 8.99], [10.026, 3.853, 7.82], [3.101, 0.407, 6.923], [5.366, 3.873, 5.803], [5.18, 6.456, 11.288], [0.922, 7.451, 7.572], [5.885, 2.351, 12.768], [4.219, 5.353, 11.957], [9.201, 5.213, 8.22], [3.368, 5.901, 14.355], [5.84, 5.408, 10.238], [3.167, 1.871, 7.671], [7.318, 8.254, 6.337], [10.087, 2.701, 22.824], [8.732, 9.705, 24.285], [3.481, 6.201, 24.294], [8.732, 6.2, 24.286], [10.1, 6.2, 22.817], [7.43, 4.448, 23.924], [10.1, 9.702, 22.816], [2.154, 6.353, 20.443], [1.059, 10.114, 17.012], [10.07, 8.551, 15.565], [2.185, 7.95, 23.924], [7.437, 7.951, 23.916], [4.377, 4.736, 18.535], [8.673, 0.965, 22.334], [6.282, 2.703, 24.352], [0.835, 2.779, 18.205], [0.644, 6.231, 19.038], [3.424, 4.443, 22.343], [9.758, 1.035, 18.625], [2.177, 0.953, 23.932], [4.565, 5.214, 15.209], [4.614, 9.621, 20.767], [6.583, 5.084, 17.11], [3.806, 7.232, 13.551], [8.346, 8.188, 20.175], [1.029, 2.701, 24.354], [5.952, 4.448, 22.54], [5.134, 9.231, 17.558], [3.364, 4.603, 20.264], [4.847, 6.201, 22.822], [0.704, 4.448, 22.541], [6.292, 6.206, 24.344], [1.7, 8.046, 18.54], [9.834, 2.735, 20.756], [3.436, 7.953, 22.34], [5.951, 0.955, 22.54], [4.835, 2.702, 22.831], [0.42, 6.355, 17.0], [3.582, 0.799, 20.14], [4.408, 7.678, 18.659], [6.293, 9.699, 24.346], [9.696, 4.383, 18.514], [5.962, 7.952, 22.528], [1.883, 9.26, 14.416], [7.43, 0.954, 23.923], [7.418, 9.896, 19.888], [4.847, 9.703, 22.824], [0.695, 9.952, 18.994], [3.473, 2.704, 24.312], [3.239, 8.041, 20.245], [8.674, 4.442, 22.335], [8.662, 4.377, 20.241], [1.04, 6.204, 24.348], [7.445, 6.153, 19.915], [3.481, 9.704, 24.296], [4.204, 2.712, 20.615], [0.703, 0.955, 22.541], [3.422, 0.965, 22.345], [5.848, 6.214, 18.7], [4.727, 6.145, 20.68], [2.179, 4.448, 23.93], [8.724, 2.703, 24.303], [2.139, 9.746, 20.385], [0.714, 7.952, 22.531], [9.903, 6.109, 20.661], [8.687, 7.953, 22.33], [8.532, 1.063, 20.186], [1.488, 8.176, 16.301], [9.853, 9.733, 20.665], [1.039, 9.698, 24.347], [7.571, 2.783, 19.479], [1.642, 4.325, 19.222], [10.284, 2.55, 16.479], [6.817, 5.13, 14.827], [0.594, 4.417, 15.214], [6.789, 7.905, 17.867], [8.713, 7.148, 16.616], [5.866, 10.145, 15.866], [4.492, 0.361, 18.413], [10.328, 0.486, 15.263], [4.175, 9.405, 14.237], [1.611, 7.998, 12.561], [6.264, 7.23, 12.196], [8.795, 4.839, 15.607], [5.913, 2.375, 16.19], [4.303, 3.723, 16.744], [9.619, 7.991, 18.696], [2.07, 6.39, 15.176], [8.321, 10.291, 10.703], [1.851, 1.329, 19.111], [0.538, 2.464, 13.796], [8.131, 3.105, 17.117]]}, "notes_on_the_results": {"known_limit": "Where our DFT code holds a lanthanide's 4f shell in the core, it uses pslibrary's PAW files with an added f projector. That projector was set by agreement with VASP, so a repeat in VASP isn't wholly independent. "}, "run_times": ["melt and quench of 2 cells with the learned potential PET-MAD, 64 runs (164 atoms): 3,929 to 6,379 s each on 4 vCPUs (AMD EPYC).", "r²SCAN relaxation in our DFT code, 128 runs (164 atoms): 197 to 1,053 s each on 16 vCPUs (AMD EPYC, Intel Xeon).", "HSE06 single point in our DFT code, 4 runs (164 atoms): 778 to 956 s each on 16 vCPUs (AMD EPYC, Intel Xeon)."]}